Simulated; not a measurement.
{"formula": "ZnAlPS", "space_group": "R3m", "property": "Seebeck coefficient against doping and temperature", "of": {"carriers": "holes"}, "method": {"name": "Boltzmann equation at a constant relaxation time, on HSE06's bands with spin–orbit coupling, as our own script fitted them to its levels and r²SCAN's", "program": "The DFT code and BoltzTraP2 26.3.1"}, "notes": ["BoltzTraP2 interpolated the bands from 329 k-points that symmetry leaves distinct, and misses further points near the edges by about 1 meV.", "Each mass is that of one parabolic band with as many holes and the same conductivity or Seebeck coefficient.", "The values without an axis are for grains of all orientations side by side.", "While one sign of carrier conducts, the coefficient depends on how the relaxation time changes with energy, and not on its length. The second set of values has scattering in proportion to the density of states, which in doped crystals missed measurements by more, nearly always falling short, and sometimes had the wrong sign.", "The highest power factor is sought among the dopings of 10¹⁷ to 10²¹ per cm³ that give the coefficient the carriers' own sign, and leave the Fermi level within 0.5 eV of the gap.", "Doping only moves the Fermi level in the static crystal's bands, which is crude at 10²¹ per cm³. Phonon drag and polarons are left out, and whether the crystal can be so doped or so heated isn't calculated.", "The remaining notes are on the crystal's structure and ground state.", "The gap in r²SCAN is typically 20 to 30% too narrow, by our tests."], "caution": "Some of these results are doubtful; see the notes after them.", "structure": {"cell": {"a": 3.847, "c": 18.768}, "sites": [["Zn", "3a", 0, 0, 0], ["Al", "3a", 0, 0, 0.4977], ["P", "3a", 0, 0, 0.1243], ["S", "3a", 0, 0, 0.6207]], "relaxed_in": "r²SCAN", "starting_structure": "a calculated one, made by putting other elements into a structure from the Materials Project or the Crystallography Open Database and relaxing it with the learned potential PET-OMat"}, "values": {"net_doping_per_cm3": [1e+18, 1e+19, 1e+20, 1e+21], "seebeck_coefficient_microvolt_per_K": {"300 K": [525, 332, 162, 46], "600 K": [633, 436, 244, 90], "900 K": [692, 494, 299, 129]}, "seebeck_coefficient_with_scattering_by_density_of_states_microvolt_per_K": {"300 K": [418, 233, 103, 18], "600 K": [550, 354, 176, 47], "900 K": [616, 419, 229, 77]}, "seebeck_coefficient_by_axis_microvolt_per_K": {"a": {"300 K": [526, 333, 162, 46], "600 K": [634, 436, 245, 88], "900 K": [690, 492, 297, 124]}, "c": {"300 K": [520, 326, 153, 44], "600 K": [627, 430, 241, 112], "900 K": [707, 510, 318, 173]}}, "conductivity_over_relaxation_time_1e18_per_ohm_m_s": {"300 K": [0.042, 0.42, 4.1, 36], "600 K": [0.04, 0.4, 3.9, 34], "900 K": [0.037, 0.37, 3.7, 33]}, "conductivity_over_relaxation_time_by_axis_1e18_per_ohm_m_s": {"a": {"300 K": [0.056, 0.56, 5.6, 49], "600 K": [0.054, 0.54, 5.3, 47], "900 K": [0.05, 0.5, 5.0, 44]}, "c": {"300 K": [0.013, 0.13, 1.2, 9.0], "600 K": [0.011, 0.11, 1.1, 9.5], "900 K": [0.011, 0.11, 1.1, 10]}}, "fermi_level_below_the_valence_band_top_eV": {"300 K": [-0.08, -0.02, 0.06, 0.24], "600 K": [-0.23, -0.11, 0.02, 0.23], "900 K": [-0.41, -0.23, -0.04, 0.21]}, "conductivity_mass_in_electron_masses": {"300 K": [0.67, 0.68, 0.68, 0.78], "600 K": [0.71, 0.71, 0.72, 0.82], "900 K": [0.76, 0.76, 0.77, 0.86]}, "seebeck_mass_in_electron_masses": {"300 K": [1.3, 1.3, 1.5, 1.5], "600 K": [1.5, 1.5, 1.5, 1.6], "900 K": [1.5, 1.5, 1.6, 1.7]}, "highest_power_factor_over_relaxation_time_1e10_W_per_m_K2_s": {"300 K": 11, "600 K": 31, "900 K": 55}, "doping_at_that_power_factor_per_cm3": {"300 K": 2e+20, "600 K": 4e+20, "900 K": 9e+20}, "seebeck_coefficient_at_that_power_factor_microvolt_per_K": {"300 K": 120, "600 K": 138, "900 K": 134}, "gap_of_these_bands_eV": 2.98}, "ground_state": {"method": "r²SCAN", "program": "dft", "energy_above_hull_meV_per_atom": 0, "magnetic_order": "none"}, "notes_on_the_results": {"notes": ["The bands are r²SCAN's, corrected by a fit to HSE06's own levels at 58 k-points. Near the edges the fit misses a point that is left out of it by about 1 meV, on average.", "The bands have a gap of 2.98 eV, against a gap of 2.54 eV in r²SCAN with spin–orbit coupling.", "Within 0.3 eV of their top, the valence bands have maxima at Γ (one valley) and at Γ (one valley, 0.04 eV lower)."], "on_the_method": {"known_error": "In our only tests with gaps over 1 eV in r²SCAN, on three oxides and TiCoSb, whose gaps reach 2.2 eV, it fell short of all 14 measured coefficients, typically by a third."}}, "run_times": {"this_property": ["r²SCAN+SOC single point with band energies, 2 runs (4 atoms, 108 k-points): 9 s (bands at 10 k-points) and 20 s (bands at 58 k-points) on 4 vCPUs (AMD EPYC).", "r²SCAN+SOC single point with band energies, 2 runs (4 atoms, 108 k-points): 6 s (bands at 158 k-points) and 11 s (bands at 149 k-points) on 16 vCPUs (AMD EPYC).", "Gaussian-process model of a hybrid's correction to the bands, 3 runs: 1 to 2 s each on 4 vCPUs, summing to 5 s.", "HSE06+SOC single point with band energies, 2 runs (4 atoms, 64 k-points, light settings): 37 s (bands at 20 k-points) and 40 s (bands at 28 k-points) on 16 vCPUs (AMD EPYC).", "BoltzTraP2, band interpolation and Boltzmann transport (4 atoms, 12 bands, 329 irreducible k-points): 8 s on 4 vCPUs (AMD EPYC).", "BoltzTraP2, band interpolation and search for valleys (4 atoms, 12 bands, 329 irreducible k-points): 5 s on 4 vCPUs (AMD EPYC).", "Together these used 28 vCPU-minutes."]}}